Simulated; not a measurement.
{"formula": "TaVO4", "space_group": "C2/m", "property": "altermagnetism and spin splitting", "method": {"name": "r²SCAN+U (U = 1 eV on V)", "program": "dft", "known_error": "Its classing of a given order agreed with a second analysis for all 137 antiferromagnets in our tests, so it is as sure as the calculated order and structure."}, "notes": ["These values belong to the calculated collinear order, which may well not be the real one, and another order would have others.", "In the calculated order, spins are opposed in half of the V–V pairs at 3.13 Å and in all at 3.84 Å. The real crystal's pattern can be another.", "The values leave out spin–orbit coupling.", "The remaining notes are on the crystal's structure and ground state.", "In our tests on oxides, the gap in r²SCAN with a U missed measured ones by 0.5 eV on average, and was about as often too wide as too narrow.", "r²SCAN+U can choose the wrong magnetic order, or give one to a crystal that really has none."], "caution": "The crystal's structure or ground state is in some doubt; see the notes after the results.", "structure": {"cell": {"a": 12.602, "b": 3.835, "c": 6.67, "beta": 107.69}, "sites": [["Ta", "4i", 0.1034, 0, 0.224], ["V", "4i", 0.1994, 0, 0.8089], ["O", "4i", 0.0541, 0, 0.8663], ["O", "4i", 0.1397, 0, 0.5094], ["O", "4i", 0.255, 0, 0.1427], ["O", "4i", 0.3657, 0, 0.7973]], "relaxed_in": "r²SCAN+U (U = 1 eV on V)", "starting_structure": "a calculated one from the Alexandria database"}, "values": {"is_altermagnet": false, "largest_spin_moment_within_a_sphere_μB": 1.47}, "ground_state": {"method": "r²SCAN+U", "program": "dft", "energy_above_hull_meV_per_atom": 19, "magnetic_order": "antiferromagnetic", "kind_of_order_is_decided_in_this_method": false}, "notes_on_the_results": {"notes": ["It isn't an altermagnet, since a translation takes one spin's atoms to the other's, which makes the two spins' bands the same at every k-point. None of the orders that were searched is one.", "The remaining notes are on the crystal's structure and ground state.", "The crystal lies 19 meV per atom above another structure of this formula, one from the Materials Project in space group I4_1md."]}}